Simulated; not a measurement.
{"step": "CH3C(CH2)N* → CH3CN* + CH2*", "face": "CoSi₂(111)", "about": "Part of a network of reactions for the thermal atomic layer deposition of CoSi2 on itself. The slab was cut from the crystal at rev-vdW-DF2's lattice (a = 5.349 Å), and is 10.7 Å thick, with its lowest 50% of atoms held and Si outermost. In rev-vdW-DF2 it had the lowest surface energy of 18 endings of 9 low-index faces that aren't polar, each in its smallest cell, at chemical potentials midway between those of the film's equilibria with its two neighbouring solids. In rev-vdW-DF2's tests of this slab with Cl, CO and an adatom, a finer k-mesh than the energies' moved an energy of adsorption by up to 0.02 eV (1.6%), a wider cell (where the site was the same) by 0.01 eV (1.2%), and more held layers by 0.09 eV (7.5%), where the percentages are of those energies' mean size.", "method": "Plane-wave PAW DFT in our DFT code. rev-vdW-DF2 made the structures and vibrations, from starts that learned potentials proposed, and r²SCAN+rVV10, optB88-vdW and RPBE are single points on those structures. optB88-vdW is close kin to rev-vdW-DF2, so their agreement shows little, and RPBE has no dispersion, so it binds large fragments too weakly. A star marks what is adsorbed. Each fragment is alone in its cell on a clean face, where a film that grows is crowded and rough. Energies are electronic, with no zero-point energy unless they say so. The slab is Co36Si72, with its lowest 54 atoms held, in a cell of 1.12 nm² by 27.5 Å, with a dipole correction. Its k-mesh is 2×2 shifted for structures and 3×3 shifted for energies, which are extrapolated from a Gaussian smearing of 0.2 eV. Each energy had a search for lower electronic states. rev-vdW-DF2's also tested for a magnet, and the other methods have spin only where it found one. Wavenumbers are with the slab held still, so by the reduced mass the stretch of a bond to one of its atoms is too low, by up to about half where that atom is much the lighter. Reactants and products are each at their lowest found, and apart, from runs that aren't among those timed here. Atoms count as bonded within 1.22 times the sum of their covalent radii plus 0.1 Å, and hollows of different stacking aren't told apart.", "search": "The learned potential PET-MAD began 18 scans and 40 guesses with the bonds half made, and refined the lowest, which it also tried at 24 other places. Another learned potential climbed from 32 copies of the lowest tops. DFT tried 1 of the lowest paths, and a lower one may exist. Moves between sites and conformers are taken to be faster than the step. One calculator jumped between all these structures, which is the likely cause of any warning on its trajectory's energy.", "known_errors": ["Against 15 barriers of small molecules on Ru, Rh, Ir and NiAl, derived from measurements (three are those of functionals that match molecular beams, one of them RPBE), the mean absolute error was 0.41 eV (46% of the mean size) in rev-vdW-DF2, 0.50 (55%) in r²SCAN+rVV10, 0.35 (39%) in optB88-vdW and 0.16 (18%) in RPBE. On average rev-vdW-DF2 put the 7 from the gas 0.56 eV (77%) too low, the 5 splittings on the surface 0.29 eV (31%) too low and the 3 recombinations 0.28 eV (22%) too high. In rev-vdW-DF2, 29 differences between them of over 0.2 eV (0.87 on average) were 58% off, and 86% had the right sign. So rev-vdW-DF2 missed our pass mark (0.2 eV and 25%, with differences under 50% off and 85% right in sign). RPBE met it. Trends between faces are barely tested. No measured case had a halogen, a precursor or a large ligand, or was on Mo or a silicide.", "A random 162 steps were searched again on PET-MAD alone, about three times as hard and from another seed. In rev-vdW-DF2 its top was over 0.1 eV lower (about 14% of a typical barrier) in 24, and that much higher in 11. Only 10 of the lower ones were converged saddles that lead to the products, and those were at most 0.5 eV lower.", "As a test of the program alone, VASP made r²SCAN+rVV10 single points on the same structures for 1099 steps of smaller fragments without spin. Its barriers differed from our DFT code's by a mean 0.004 eV (0.6% of their mean size), and by at most 0.03."], "outcome": "The top is a saddle that was converged on DFT's forces, with a negative curvature along its mode. DFT relaxations from its two sides gave the structures before and after it. Those could stop at 0.05 eV/Å, so either may be a shelf and no true minimum.", "top_above_the_reactants_eV": {"rev-vdW-DF2": 1.59, "r²SCAN+rVV10": 1.54, "optB88-vdW": 1.67, "RPBE": 1.7, "range": "0.16 eV, 10% of their mean size (0.13 eV without RPBE)"}, "reaction_energy_eV": {"rev-vdW-DF2": 0.79, "r²SCAN+rVV10": 0.73, "optB88-vdW": 0.82, "RPBE": 0.84, "range": "0.11 eV, 14% of their mean size (0.09 eV without RPBE)", "signs": "agree"}, "rates": {"about": "By transition-state theory, at kT/h over the highest in free energy of the top and the two sides, with no tunnelling, diffusion or count of equivalent paths. Where two fragments meet, a constant is per site, and is to be multiplied by both coverages. The adsorbate's atoms vibrate harmonically on a rigid slab, with imaginary modes and those under 50 cm⁻¹ raised to that, which understates the entropy of what is loosely bound.", "°C": [200, 300, 400], "forward": {"rev-vdW-DF2_zero_point_change_to_the_top_eV": -0.1, "rev-vdW-DF2_prefactor_over_the_top_at_300_°C_per_s": "4.6e+12", "log10_rate_constant_per_s": {"rev-vdW-DF2": [-3.3, -0.5, 1.5], "r²SCAN+rVV10": [-2.8, -0.1, 1.9], "optB88-vdW": [-4.2, -1.2, 1.0], "RPBE": [-4.5, -1.4, 0.7], "range": [1.7, 1.3, 1.2], "range_without_RPBE": [1.4, 1.1, 0.9]}}, "backward": {"rev-vdW-DF2_zero_point_change_to_the_top_eV": 0.0, "rev-vdW-DF2_prefactor_over_the_top_at_300_°C_per_s": "2.8e+12", "log10_rate_constant_per_s": {"rev-vdW-DF2": [4.0, 5.4, 6.5], "r²SCAN+rVV10": [3.8, 5.4, 6.4], "optB88-vdW": [3.5, 5.0, 6.1], "RPBE": [3.3, 4.9, 6.0], "range": [0.7, 0.5, 0.5], "range_without_RPBE": [0.5, 0.4, 0.4]}}}, "in_rev-vdW-DF2": {"apart": {"CH3C(CH2)N*": "C to 1 Si; N to 1 Co and 1 Si", "CH2*": "C to 1 Co and 1 Si", "CH3CN*": "C to 1 Co and 1 Si; N to 1 Co and 1 Si"}, "along_the_path": {"before": {"eV_against_the_top_on_the_structures_mesh": -0.81, "parting_C1–C4_Å": 1.5, "bonded": "C to 1 Si; N to 1 Co and 1 Si"}, "top": {"eV_against_the_top_on_the_structures_mesh": 0.0, "parting_C1–C4_Å": 2.05, "bonded": "C to 1 Co and 1 Si (×2); N to 1 Co and 1 Si"}, "after": {"eV_against_the_top_on_the_structures_mesh": -0.8, "parting_C1–C4_Å": 3.73, "bonded": "C to 1 Co and 1 Si (×2); N to 1 Co and 1 Si"}}, "at_the_top": {"bonds_to_the_slab_Å": {"C1–Si(s)": [1.91], "C1–Co(s)": [2.15], "C4–Co(s)": [2.08], "C4–Si(s)": [2.14], "N9–Si(s)": [1.75], "N9–Co(s)": [2.02]}, "own_bonds_Å": {"C1–H2": 1.1, "C1–H3": 1.09, "C4–C5": 1.5, "C5–H6": 1.1, "C5–H7": 1.1, "C5–H8": 1.1, "C4–N9": 1.31}, "bader_charge_e": -1.75, "bader_charges_e": {"C1": -0.75, "H2": 0.04, "H3": 0.06, "C4": 0.29, "C5": 0.04, "H6": 0.03, "H7": 0.03, "H8": 0.03, "N9": -1.52}, "work_function_eV": {"clean": 5.15, "with_it": 4.53}, "d_band_centre_of_the_bonded_atoms_when_clean_eV": -1.26, "largest_move_of_a_slab_atom_Å": 0.18, "wavenumbers_cm-1": "323i 134 185 190 204 278 355 367 409 561 571 644 821 874 952 993 1038 1332 1344 1387 1410 1419 2930 2978 2999 3017 3059", "structure_Å": "C1 0.00 0.00 1.37; H2 0.43 0.70 2.10; H3 -0.84 -0.55 1.79; C4 1.00 -1.78 1.43; C5 1.97 -1.63 2.57; H6 1.41 -1.44 3.50; H7 2.55 -2.56 2.69; H8 2.66 -0.79 2.40; N9 0.31 -2.88 1.23; Co(s) -0.75 0.72 -0.52; Si(s) 1.22 -0.28 -0.08; Co(s) 1.23 -2.49 -0.52; Si(s) -0.84 -3.62 0.14"}}, "run_times": ["a search for a fragment's poses with the learned potential PET-MAD (117 atoms): 870 s on 16 vCPUs (AMD EPYC).", "a search for a step's saddles with the learned potential PET-MAD (117 atoms): 1,089 s on 16 vCPUs (AMD EPYC).", "rev-vdW-DF2 search for a saddle and its ends in our DFT code, with the learned potential PET-MAD choosing the steps (117 atoms): 516 s on 16 vCPUs (AMD EPYC).", "rev-vdW-DF2 relaxation of a slab in our DFT code (108 atoms): 32 s on 16 vCPUs (AMD EPYC).", "rev-vdW-DF2 single point on a slab in our DFT code, with a search for lower electronic states, 3 runs (108 to 117 atoms): 19 to 380 s each on 16 vCPUs (AMD EPYC).", "r²SCAN+rVV10 single point on a slab in our DFT code, with a search for lower electronic states, 2 runs (108 to 117 atoms): 115 to 220 s each on 16 vCPUs (AMD EPYC).", "optB88-vdW single point on a slab in our DFT code, with a search for lower electronic states, 2 runs (108 to 117 atoms): 45 to 57 s each on 16 vCPUs (AMD EPYC).", "RPBE single point on a slab in our DFT code, with a search for lower electronic states, 2 runs (108 to 117 atoms): 34 to 61 s each on 16 vCPUs (AMD EPYC).", "searches for saddles and their ends with a learned potential, and not DFT (117 atoms): 18 s on one shared H100.", "rev-vdW-DF2 force constants of an adsorbate by finite differences in our DFT code, 2 runs (117 atoms): 453 to 966 s each on 16 vCPUs (Intel Xeon)."]}